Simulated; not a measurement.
{"formula": "ZrO2", "space_group": "Pbca", "property": "point defect", "of": {"defect": "interstitial O"}, "method": {"name": "HSE06 supercell at one k-point, with the atoms held where r²SCAN left them after a search in PBEsol, and corrected for its size", "program": "VASP 6.6.1, with our DFT code for the band gap and the permittivities, and pydefect 0.10.1 for the correction"}, "notes": ["Charges from +2 to −2 were calculated, in a supercell of 96 atoms whose images lie 10.5 Å apart. There, at one mean-value k-point, away from Γ, VASP relaxed 19 defect structures with PBEsol, and then, with r²SCAN, the best at each charge that the defect held. A relaxation stops, often at its first step in the second functional, once it is predicted to gain under 4 meV more in the first or 8 meV in the second, and that gain is counted. One that runs out of steps may have up to 50 meV left. The size correction (after Kumagai and Oba) uses a static permittivity of 22 to 28 by axis.", "VASP then ran HSE06 on six of the defect's structures and on the perfect cell, with the atoms held. Those are the states that were stable in r²SCAN or might become so, and the hybrid hasn't tested any other charge. The valence-band top is the perfect cell's highest level, moved by r²SCAN's step from its k-point to the true top, and the gap of 5.4 eV is HSE06's by our DFT code.", "Only its likeliest places were calculated, so a lower one may have been missed. Only the nearest neighbours are listed, so longer bonds may be left out.", "The remaining notes are on the crystal's structure and ground state.", "The gap in r²SCAN is typically 20 to 30% too narrow, by our tests."], "caution": "Some of these results are doubtful; see the notes after them.", "structure": {"cell": {"a": 5.099, "b": 10.092, "c": 5.27}, "sites": [["Zr", "8c", 0.247, 0.1156, 0.0342], ["O", "8c", 0.0021, 0.0222, 0.7388], ["O", "8c", 0.1277, 0.7104, 0.3742]], "relaxed_in": "r²SCAN", "starting_structure": "a calculated one from the Materials Project"}, "values": {"host_band_gap_eV": 5.38, "stable_charges": null, "transition_levels": [{"charges": "+2/0", "above_valence_band_eV": null, "below_conduction_band_eV": null}, {"charges": "0/-2", "above_valence_band_eV": 2.38, "below_conduction_band_eV": 2.99}]}, "ground_state": {"method": "r²SCAN", "program": "our DFT code", "energy_above_hull_meV_per_atom": 13, "magnetic_order": "none"}, "notes_on_the_results": {"notes": ["The study in r²SCAN has these doubts. At a charge of +2, but for the move of the valence-band top to HSE06's, holes are bound hardly more deeply than in the perfect crystal, if at all, and may lie on the host. So that charge isn't counted. Whether a charge more positive than 0 is stable isn't known, since that turns on an energy that this method can't give. The hybrid ran only on its structures, so a level beside a charge of +2 isn't settled here either.", "As the Fermi level rises through the gap, the defect's charge seems to go from +2 to 0, then −2. (+2/0) isn't settled, and came out 1.19 eV above the valence-band top and 4.19 eV below the conduction-band bottom. It takes more than one electron at once (negative U), and there the charge +1 lies 0.43 eV higher. (0/−2) lies 2.38 eV above the valence-band top and 2.99 eV below the conduction-band bottom. It takes more than one electron at once (negative U), and there the charge −1 lies 0.50 eV higher.", "Counting from the valence-band top, the study from r²SCAN's energies, in the same gap, has (+2/0) at 1.05 eV; (0/−2) at 2.30 eV. Not all of that study's levels are settled.", "At a charge of −2, it has 3 Zr at 2.08 Å and 5 O at 2.21 to 2.46 Å, and one O atom has moved 1.0 Å away from it. At a charge of 0, it has 1 O at 1.48 Å. At a charge of +2, it has 1 O at 1.48 Å, and one O atom has moved 1.2 Å away from it.", "At a charge of +1, HSE06 leaves a force of 2.2 eV/Å, net of any in the perfect cell, on an atom of a localised state that misses being stable by 0.43 eV, so that state might gain up to some tenths of an eV by relaxing.", "HSE06 often makes so wide a gap too narrow, by a few tenths of an eV or, in the widest, by over 2 eV, so levels may lie further from one edge or both than is given, and one just inside the true gap may be missed.", "The remaining notes are on the crystal's structure and ground state.", "The crystal lies 13 meV per atom above another structure of this formula, a measured one (COD 2300296) in space group P2_1/c."], "on_the_method": {"known_error": "This sort of defect wasn't checked systematically, but donors' levels deeper than 0.1 eV were 0.3 eV from measured ones on average, and anion vacancies' 0.5 eV."}}, "run_times": {"this_property": ["Our DFT code, r²SCAN single point (24 atoms, 48 k-points): 15 s on 4 vCPUs (AMD EPYC).", "Our DFT code, HSE06 single point with band energies (24 atoms, 18 k-points, bands at 3 k-points): 66 s on 16 vCPUs (AMD EPYC).", "Our DFT code, r²SCAN single point with band energies (24 atoms, 64 k-points, bands at 4 k-points): 18 s on 4 vCPUs (AMD EPYC).", "Our DFT code, r²SCAN DFPT Γ-point phonons, permittivity and Born charges with their ground state (24 atoms, 48 k-points, further k-points of its own for the field's response): 71 s on 16 vCPUs (AMD EPYC).", "pydefect, finite-size charge corrections, 29 runs: 2 to 3 s each on 4 vCPUs (AMD EPYC), summing to 65 s.", "Its runs, timed or not, include those on the perfect crystal, and the semilocal search for the defect's structures."]}}